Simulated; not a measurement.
{"formula": "K3NpPu3Te8", "space_group": "R-3m", "property": "band gap", "method": {"name": "HSE06, without phonons or spin–orbit coupling", "program": "dft", "known_error": "We have no test on such magnets, and in our tests on four magnetic dioxides of actinides HSE06 missed the measured gap by 0.3 eV on average."}, "notes": ["The least direct gap is taken within one spin.", "HSE06 with spin–orbit coupling isn't set up here for magnets.", "Coordinates of k are in the reciprocal axes of the conventional cell.", "The remaining notes are on the crystal's structure and ground state.", "A partly filled 5f shell has several states in r²SCAN, and a calculation can end in one that is up to 0.1 eV per atom above the lowest, with another gap and another ranking of the magnetic orders.", "The ground state's moments on neptunium and plutonium are the spins alone, without the orbital moments that spin–orbit coupling brings. The real moments on neptunium and plutonium, and their order, may be quite different, or they may vanish.", "Spin–orbit coupling, which is left out, splits the 5f bands of neptunium and plutonium, and may change the band gap markedly.", "r²SCAN+rVV10 can choose the wrong magnetic order, or give one to a crystal that really has none."], "structure": {"cell": {"a": 9.068, "c": 24.37}, "sites": [["K", "9d", 0.5, 0, 0.5], ["Np", "3a", 0, 0, 0], ["Pu", "9e", 0.5, 0, 0], ["Te", "6c", 0, 0, 0.262], ["Te", "18h", 0.1629, 0.8371, 0.07]], "relaxed_in": "r²SCAN+rVV10", "starting_structure": "a calculated one from the Alexandria database"}, "values": {"band_gap_eV": 1.26, "gap_type": "between opposite spins", "valence_top_at": "Γ", "conduction_bottom_at": "zone-boundary point k = (0, 0, 1.5)", "least_direct_gap_eV": 1.74, "least_direct_gap_at": "zone-boundary point k = (0, 0, 1.5)", "band_gap_with_spin_orbit_eV": null}, "ground_state": {"method": "r²SCAN+rVV10", "program": "dft", "energy_above_hull_meV_per_atom": 44, "band_gap_eV": 0.51, "magnetic_order": "ferrimagnetic"}, "notes_on_the_results": {"notes": ["The valence top is in the majority spin, and the conduction bottom in the other.", "Spin–orbit coupling, which is left out, splits the 5f bands of neptunium and plutonium, and may change this gap markedly."]}, "run_times": {"this_property": ["HSE06 single point with band energies (15 atoms, 16 k-points, bands at 2 k-points, spin-polarised): 11 min on 16 vCPUs (Intel Xeon).", "HSE06 single point with band energies (15 atoms, 16 k-points, bands at 2 k-points, spin-polarised): 6.2 min on 32 vCPUs (Intel Xeon).", "PBEsol+U single point, 2 runs (15 atoms, 9 k-points, spin-polarised): 64 s to 4.0 min each on 4 vCPUs (Intel Xeon).", "PBEsol+U search for the lowest filling of the orbitals (15 atoms, 9 k-points, spin-polarised, light settings): 14 min on 4 vCPUs (Intel Xeon).", "Together these used 7.6 vCPU-hours."]}}